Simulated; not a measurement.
{"formula": "Rb3SbH2", "space_group": "P-1", "property": "electric field gradients and quadrupole couplings", "method": {"name": "r²SCAN+rVV10", "program": "dft", "known_error": "In our tests on 74 crystals, 83 quadrupole couplings of various elements lay typically 10% from the measured ones, and within 25% four times in five, though small ones can be far off."}, "notes": ["The gradients are for atoms at rest. Vzz is the tensor's principal value of largest size. A coupling is the size of eQVzz/h, for the isotope's tabulated quadrupole moment Q (Stone, IAEA, INDC(NDS)-0833, 2021). A site's number counts its element's sites in the structure's order.", "Spin–orbit coupling is left out, which can move the gradients at and beside Sb. In our tests it moved some heavy elements' by next to nothing, and Bi's in Bi₂Se₃ by over half.", "Our tests had no ²H.", "The remaining notes are on the crystal's structure and ground state.", "The gap in r²SCAN+rVV10 is typically 20 to 30% too narrow, by our tests."], "caution": "Some of these results are doubtful; see the notes after them.", "structure": {"cell": {"a": 4.889, "b": 5.752, "c": 13.694, "alpha": 93.73, "beta": 90.34, "gamma": 89.98}, "sites": [["Rb", "2i", 0.2465, 0.2638, 0.0926], ["Rb", "2i", 0.2488, 0.7891, 0.39], ["Rb", "2i", 0.2521, 0.6899, 0.6476], ["Sb", "2i", 0.2478, 0.2193, 0.8176], ["H", "2i", 0.2498, 0.277, 0.4678], ["H", "2i", 0.3955, 0.776, 0.1823]], "relaxed_in": "r²SCAN+rVV10", "starting_structure": "a calculated one from the Alexandria database"}, "values": {"sites": {"Rb1": {"Vzz_1e21_V_per_m2": 0.95, "asymmetry": 0.7, "isotope": "87Rb", "quadrupole_coupling_size_MHz": 3.08, "highest_NQR_line_MHz": 1.66}, "Rb2": {"Vzz_1e21_V_per_m2": 2.31, "asymmetry": 0.32, "isotope": "87Rb", "quadrupole_coupling_size_MHz": 7.46, "highest_NQR_line_MHz": 3.79}, "Rb3": {"Vzz_1e21_V_per_m2": -2.66, "asymmetry": 0.81, "isotope": "87Rb", "quadrupole_coupling_size_MHz": 8.58, "highest_NQR_line_MHz": 4.74}, "Sb": {"Vzz_1e21_V_per_m2": 43.3, "asymmetry": 0.06, "Vzz_axis": "along a (towards a neighbouring H)", "isotope": "121Sb", "quadrupole_coupling_size_MHz": 569, "highest_NQR_line_MHz": 171}, "H1": {"Vzz_1e21_V_per_m2": 0.034, "asymmetry": 0.7, "isotope": "2H", "quadrupole_coupling_size_MHz": 0.0023, "highest_NQR_line_MHz": 0.0021}, "H2": {"Vzz_1e21_V_per_m2": 1.02, "asymmetry": 0.03, "isotope": "2H", "quadrupole_coupling_size_MHz": 0.07, "highest_NQR_line_MHz": 0.053}}}, "ground_state": {"method": "r²SCAN+rVV10", "program": "dft", "energy_above_hull_meV_per_atom": 26, "magnetic_order": "none"}, "notes_on_the_results": {"notes": ["By Löwdin's projections, Sb's p orbital along the axis of Vzz holds 0.94 electrons, and the two across it 1.70 each on average. These counts move charge from anions to cations, so they compare only between sites with like neighbours, and to about 0.03 electron. In our tests such counts followed large changes of a gradient, but not always those of about 10%.", "Where the asymmetry is near 1, Vzz's sign and axis say little."]}, "run_times": {"this_property": ["r²SCAN+rVV10 single point with electric field gradients (12 atoms, 100 k-points): 14 s on 16 vCPUs (Intel Xeon).", "r²SCAN+rVV10 single point (12 atoms, 100 k-points): 6 s on 16 vCPUs (AMD EPYC).", "Together these used 5.3 vCPU-minutes."]}}